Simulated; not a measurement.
{"formula": "Cs2PbMnF6", "space_group": "Fm-3m", "property": "magnetocrystalline anisotropy and orbital moments", "method": {"name": "r²SCAN with spin–orbit coupling, in the projected form, by second variation", "program": "dft", "known_error": "On insulators with first-row d³ or high-spin d⁵ ions in our tests, it missed the measured anisotropy by up to 0.35 meV per magnetic atom. On eight of those in the DFT code, second variation missed by up to 0.13 meV, which was half of that crystal's measured value, and gave the wrong sign for one with a tiny anisotropy. r²SCAN has no unique form for spins that can tilt. On 60 random magnets with small cells, in the DFT code but with older PAW data and coarser k-meshes, the spin–orbit part in its multicollinear form, which we trust less, differed from the projected form's by a median of 21%, and had the other sign for 6. In the projected form, second variation came within 10% of self-consistent runs for 56 of the 58 of those that had both."}, "notes": ["In the calculated order, spins are opposed in half of the Mn–Mn pairs at 6.46 Å and in all at 9.13 Å. The real crystal's pattern can be another.", "Spin–orbit coupling is added to the collinear state by second variation. In r²SCAN the spin moments within atomic spheres are Mn ±4.24 μB. This calculation leaves out the U, so its moments and gap differ from the ground state's. Without spin–orbit coupling, and on a rough k-mesh, the gap is about 3.5 eV.", "The anisotropy is for 0 K, and includes the dipolar energy. We haven't tested the orbital moments against measurements.", "The remaining notes are on the crystal's structure and ground state.", "In our tests on five chlorides and bromides, the gap in r²SCAN with a U was up to 1.5 eV too narrow. We have tested no fluoride, whose gap may be several eV too narrow.", "With spin–orbit coupling a gap in r²SCAN+U is usually too narrow, so it needn't be nearer the real one than the gap without.", "r²SCAN+U can choose the wrong magnetic order, or give one to a crystal that really has none."], "values": {"anisotropy_constant_MJ_per_m3": -0.03, "anisotropy_energy_meV_per_magnetic_atom": -0.036, "easy_plane_at_right_angles_to": "[1 1 −1]", "direction_is_clear_of_the_known_error": false, "orbital_moments_μB": {"spins along [1 1 −1]": {"Mn": 0.005}, "spins along [1 −1 0]": {"Mn": 0.005}}}, "structure": {"cell": {"a": 9.131}, "sites": [["Cs", "8c", 0.25, 0.25, 0.25], ["Pb", "4a", 0, 0, 0], ["Mn", "4b", 0.5, 0.5, 0.5], ["F", "24e", 0.2671, 0, 0]], "relaxed_in": "r²SCAN+U (U = 1.7 eV on Mn)", "starting_structure": "a guess, made by putting other elements into another crystal's structure, and relaxing or resizing it with learned potentials"}, "ground_state": {"method": "r²SCAN+U", "program": "dft", "energy_above_hull_meV_per_atom": 0, "magnetic_order": "antiferromagnetic"}, "notes_on_the_results": {"notes": ["The spins come out lying in the plane at right angles to [1 1 −1]. Along [1 1 −1] they cost 0.0355 meV per magnetic atom more, so K = −0.0299 MJ/m³, to within about 0.0001 from the k-points and their smearing. K is less than semilocal functionals usually miss by in an insulator, so which direction is easier isn't settled. The order has less symmetry than the crystal, and this is for the domain whose spins are reversed by the shortest step along [110] and kept by that along [011].", "In meV per magnetic atom, the energy along [1 −1 0] less that along [1 1 −1] is made of +0.0014 from spin–orbit coupling in second variation and −0.0370 from the dipolar fields between the atoms (without a sample's shape). Half the change in each element's spin–orbit energy is Cs −0.0001, Pb +0.0015, Mn +0.0010, F −0.0003. That splits what two elements cause together equally between them, and would add up to the first part if second order were exact. Here the shares add up to +0.0020, which is far from it, so they are at best a rough guide to which element causes the anisotropy.", "Orbital moments are means over a site's atoms, projected on orthogonalised (Löwdin) atomic orbitals, in second variation, and positive where parallel to the atom's spin.", "The dipolar part is summed over the spin density of the run without spin–orbit coupling. It leaves out each atom's field on itself, taking an atom to be all the points that lie nearest to it.", "In its projected form, r²SCAN sees the spin density only along the direction that is being tested, so a tilt of the spins away from that direction has no exchange field.", "The finest k-mesh has 288 points, with a smearing of 0.05 eV. The directions are compared by their free energies at that smearing. The PAW data and the cutoff, of 627 eV, are the defaults of the DFT code."]}, "run_times": {"this_property": ["r²SCAN single point (20 atoms, 36 k-points, spin-polarised): 25 s on 4 vCPUs (Intel Xeon).", "NumPy and SciPy, dipolar sum over the spin density: 21 s on 4 vCPUs (Intel Xeon).", "r²SCAN single point with force-theorem magnetic anisotropy, continued from the converged state, 2 runs (20 atoms, 36 k-points, spin-polarised): 96 s and 4.4 min (288-point k-mesh for the non-self-consistent bands) on 4 vCPUs (Intel Xeon).", "Together these used 27 vCPU-minutes."]}}